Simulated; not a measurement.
{"formula": "YGe2", "space_group": "Cmmm", "property": "Seebeck coefficient against doping and temperature", "of": {"carriers": "electrons"}, "method": {"name": "Boltzmann equation at a constant relaxation time, on r²SCAN's bands with spin–orbit coupling", "program": "The DFT code and BoltzTraP2 26.3.1", "known_error": "In our tests on six undoped semimetals at 300 K, it had the wrong sign in four, and missed the measured coefficients by 9 to 177 μV/K. In later tests with the DFT code on ScAs and WSi₂, whose bands overlap by over 1 eV, it had the right signs, and missed their small coefficients by up to 7 μV/K. Our only test on a doped crystal whose bands overlap by over 0.1 eV in r²SCAN was Cu₃SbSe₄, which is really a semiconductor, and there it missed measured coefficients by up to 340 μV/K."}, "notes": ["Each mass is that of one parabolic band with as many electrons and the same conductivity or Seebeck coefficient. Those are of the electrons alone, and count the undoped crystal's own among them.", "The values without an axis are for grains of all orientations side by side.", "While one sign of carrier conducts, the coefficient depends on how the relaxation time changes with energy, and not on its length. The second set of values has scattering in proportion to the density of states, which in doped crystals missed measurements by more, nearly always falling short, and sometimes had the wrong sign. Among undoped semimetals it had the measured sign in CoSi, NbP, NbAs, TaAs and ScAs, but on r²SCAN's bands not in Fe₂VAl.", "Doping only moves the Fermi level in the static crystal's bands, which is crude at 10²¹ per cm³. Phonon drag and polarons are left out, and whether the crystal can be so doped or so heated isn't calculated."], "caution": "Some of these results are doubtful; see the notes after them.", "structure": {"cell": {"a": 4.058, "b": 31.91, "c": 3.956}, "sites": [["Y", "4i", 0, 0.4298, 0], ["Y", "4j", 0, 0.3125, 0.5], ["Ge", "2a", 0, 0, 0], ["Ge", "2c", 0.5, 0, 0.5], ["Ge", "4i", 0, 0.1479, 0], ["Ge", "4i", 0, 0.2271, 0], ["Ge", "4j", 0, 0.0995, 0.5]], "relaxed_in": "r²SCAN", "starting_structure": "a calculated one from the Materials Cloud three-dimensional crystals database, as copied in the data set Massive Atomic Diversity"}, "values": {"seebeck_coefficient_microvolt_per_K": null}, "ground_state": {"method": "r²SCAN", "program": "dft", "energy_above_hull_meV_per_atom": 75, "magnetic_order": "none"}, "notes_on_the_results": {"notes": ["The interpolation misses further points by about 17 meV, which is more than our check allows. So the figures are only a guide, and aren't counted as this crystal's values.", "The undoped crystal's own electrons and holes change the coefficient by 10 μV/K or more up to 10²⁰ per cm³ at 300 K, up to 10²¹ at 600 K and up to 10²¹ at 900 K, and the second set's often at heavier doping and lower temperature too. Those values, of which some even have their sign reversed, hang on the overlap, and on giving electrons and holes the same relaxation time. r²SCAN can close a real gap.", "The bands have an overlap of 1.88 eV, against an overlap of 1.88 eV without spin–orbit coupling. A narrow gap or an overlap can change much with the method, and these results with it.", "Within 0.3 eV of their bottom, the conduction bands have minima at a point near k = (0.28, 0.99, 0.5) (2 valleys). Here k is in the reciprocal axes of the conventional cell. Valleys with a barrier of under 15 meV between them count as one.", "BoltzTraP2 interpolated the bands from 766 k-points that symmetry leaves distinct, and misses further points in and around the overlap by about 17 meV.", "If the real crystal has a gap, even HSE06 may leave it too narrow or closed, since the structure was relaxed without one, which can move the bonds that set it.", "The undoped values hang on the overlap, and the coefficient above all on the assumption that electrons and holes have the same relaxation time.", "The highest power factor is sought among the dopings of 10¹⁷ to 10²¹ per cm³ that give the coefficient the carriers' own sign, and leave the Fermi level within 0.5 eV of the overlap. At 300 K it is still rising at one of those limits. At 600 and 900 K there is no such doping. At 300 K its coefficient is under 100 μV/K in size, so the carriers' own conduction of heat would leave a poor thermoelectric.", "The remaining notes are on the crystal's structure and ground state.", "Another structure of this formula, one built by analogy with a form of TmGe₂, in space group Cmcm, lies 42 meV per atom below the crystal."]}, "run_times": {"this_property": ["r²SCAN+SOC single point with band energies, 6 runs (12 atoms, 216 k-points): from 36 s (bands at 39 k-points) to 91 s (bands at 225 k-points) on 16 vCPUs (AMD EPYC), summing to 6.2 min.", "BoltzTraP2, band interpolation and Boltzmann transport (12 atoms, 17 bands, 766 irreducible k-points): 27 s on 4 vCPUs (AMD EPYC).", "BoltzTraP2, band interpolation and search for valleys (12 atoms, 17 bands, 766 irreducible k-points): 19 s on 4 vCPUs (AMD EPYC).", "Together these used 1.7 vCPU-hours."]}}